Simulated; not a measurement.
{"formula": "LaYCu3", "space_group": "Cmcm", "property": "optical response and colour of a metal", "method": {"name": "r²SCAN", "program": "dft", "known_error": "In our tests on 21 metals, its reflectance near 633 nm missed the measured one by 4 percentage points in the median, but by 19 to 28 in copper, TiN and AuAl₂, and in an earlier test by 38 in VN."}, "notes": ["The spectrum is that of independent particles, without local fields or spin–orbit coupling. The free electrons' damping isn't calculated, but taken as 0.1 eV. The transitions between bands are smeared by 0.1 eV, and their lifetimes, which would smooth peaks and dips, are left out.", "A reflectance is a flat surface's at normal incidence, and the colour is that of its mirror reflection in daylight. They and ε are means over polarisations. The film is free-standing and has that mean ε, and the sunlight is AM1.5G. The sphere is far smaller than the wavelength, and a value for a range is a mean over photon energy.", "r²SCAN puts the filled d bands of Cu too high, so any transitions from them begin too low, in a true metal by some tenths of an eV. r²SCAN misplaces the f levels of La, so the transitions from or to them are unreliable.", "The lowest plasmon is taken as the first energy at which ε₁ rises through zero with an ε₂ under 2, or under 5 if that zero is sharp. The strongest peak of energy loss can lie far higher. Over 8 eV ε₁ often grazes zero, so the plasmon can be many eV wide, and another zero could have counted. Its energy hasn't been tested against measurement."], "values": {"unscreened_plasma_energy_of_free_electrons_eV": 3.65, "least_unscreened_plasma_energy_over_polarisations_eV": 3.09, "polarisation_of_plasmon_and_onset": "along c", "lowest_plasmon_eV": 12.17, "interband_onset_eV": null, "reflectance_percent": {"450 nm": 43, "550 nm": 60, "633 nm": 71, "650 nm": 72}, "permittivity_at_633_nm": {"ε1": -11, "ε2": 9.5}, "interband_ε2": {"0.5 eV": 97, "0.75 eV": 69, "1 eV": 55, "1.25 eV": 35, "1.5 eV": 19, "2 eV": 8.9, "3 eV": 8.4, "5 eV": 4.6}, "plasmonic_quality_−ε1/ε2_at_633_nm": 1.1, "colour_CIELAB": {"L*": 82, "a*": 4, "b*": 17, "C*": 18}, "sunlight_absorbed_by_an_opaque_piece_percent": 32, "daylight_through_a_10_nm_film_percent": 45, "width_of_hyperbolic_range_eV": 0.0, "absorption_of_a_small_sphere_in_water_um2_per_um3": {"400 to 700 nm": 29, "700 to 1350 nm": 3.5}, "mean_interband_ε2_from_800_to_2500_nm": 52}, "structure": {"cell": {"a": 3.82, "b": 26.065, "c": 4.23}, "sites": [["La", "4c", 0, 0.0722, 0.25], ["Y", "4c", 0, 0.7956, 0.25], ["Cu", "4c", 0, 0.3792, 0.25], ["Cu", "4c", 0, 0.4752, 0.25], ["Cu", "4c", 0, 0.6745, 0.25]], "relaxed_in": "r²SCAN", "starting_structure": "a calculated one from the Alexandria database"}, "ground_state": {"method": "r²SCAN", "program": "dft", "energy_above_hull_meV_per_atom": 13, "magnetic_order": "none"}, "notes_on_the_results": {"notes": ["The free electrons' plasma energy is 3.65 eV (3.4 along a, 3.1 along b and 4.3 along c). The plasmon is given for light polarised along c, where the crystal conducts best. That polarisation's ε₁ first rises through zero at 6.55 eV, but with an ε₂ of 3.9 that is too damped to count as a plasmon. With such a loss a zero counts only if its width is under a fifth of its energy, and this one's width is more than that energy. The lowest zero that is sharp, or has little loss, is the plasmon at 12.17 eV.", "Up to 8 eV, the mean ε₂ of the transitions between bands has a local peak of 8.7 at 3.5 eV. For light polarised along c, the ε₂ of the transitions between bands is already over 1 at 0.3 eV, the lowest energy that is looked at, so no onset is given. A clear window, in which it stays under 1 just above the plasmon, is looked for only where the plasmon lies under 5 eV.", "At 633 nm, depending on the polarisation, it reflects 67% along a, 75% along b and 70% along c, a contrast of 8 points.", "Between 0.5 and 5 eV, a small sphere of it in water absorbs with its most prominent peak at 2.44 eV, where its cross-section for each volume is 39 μm² per μm³ and ε is −4.0 + 5.6i for the polarisation that absorbs most. By 5 eV that cross-section has risen further, to 98. The sphere's plasmon needs ε₁ near −3.5 and a small ε₂.", "From 6.07 eV to 6.61 eV, ε₁ is negative for one polarisation and positive for another, and that is the widest of several such stretches. But to count as hyperbolic it has to be larger in size than ε₂ in both, and no such range is 0.05 eV wide. Within that stretch it comes nearest at 6.44 eV, where ε is −2.2 + 3.9i along a, 1.5 + 4.5i along b and −0.21 + 3.6i along c."]}, "run_times": {"this_property": ["r²SCAN single point with independent-particle optics (10 atoms, 400 k-points, 177 bands, k·p interpolation between the k-points): 3.6 min on 4 vCPUs (AMD EPYC)."]}}